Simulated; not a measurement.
{"formula": "Al6Am4O12Se", "space_group": "I-43m", "property": "magnetic ordering temperature, exchange couplings and magnons", "method": {"name": "r²SCAN fit to collinear orders' energies, with a classical Monte Carlo", "program": "The DFT code and UppASD 6.0.2", "known_error": "Our tests had too few crystals with such spins to give its error."}, "notes": ["The couplings are from the energies of collinear orders, with the relaxed crystal held. 13 runs were made, in cells of up to 46 atoms. The k-meshes have 32 to 64 points.", "The Curie–Weiss temperature is much rougher than an ordering temperature, and can have the wrong sign where couplings compete.", "With the same couplings, quantum spins S would have mean-field and Curie–Weiss temperatures (S + 1)/S times as large as these classical ones.", "The remaining notes are on the crystal's structure and ground state.", "Nearly all the compounds of Am from which the hull is built are copies of like elements' compounds, so a missing competing phase is likelier than usual.", "A partly filled 5f shell has several states in r²SCAN, and a calculation can end in one that is up to 0.1 eV per atom above the lowest, with another gap and another ranking of the magnetic orders. In our tests against measurement, r²SCAN bound trivalent americium too weakly, by about 0.8 eV for each Am atom, and tetravalent by 0.4. So it can make americium divalent where it really isn't.", "The ground state's moments on americium are the spins alone, without the orbital moments that spin–orbit coupling brings. In trivalent americium, the usual kind, the orbital moment cancels the spin, so americium may really have no moment.", "r²SCAN puts the filled 5f levels of americium too high and the empty ones too low, so the real gap may be much wider than r²SCAN's, as it was by 1.5 to 2 eV in our tests of three dioxides.", "The ground state's band edges weren't searched for again with spin–orbit coupling, so its gap with that may be too wide. The ground state's two gaps alone don't show whether spin–orbit coupling has inverted the bands.", "With spin–orbit coupling a gap in r²SCAN is usually too narrow, unless the bands are inverted, so it needn't be nearer the real one than the gap without.", "r²SCAN can choose the wrong magnetic order, or give one to a crystal that really has none."], "values": {"neel_temperature_K": null}, "structure": {"cell": {"a": 9.277}, "sites": [["Al", "12d", 0.25, 0.5, 0], ["Am", "8c", 0.1853, 0.1853, 0.1853], ["O", "24g", 0.1495, 0.1495, 0.4435], ["Se", "2a", 0, 0, 0]], "relaxed_in": "r²SCAN", "starting_structure": "a guess, made by putting other elements into another crystal's structure, with its cell estimated from like compounds, by learned potentials and a fit to DFT's volumes"}, "ground_state": {"method": "r²SCAN", "program": "dft", "energy_above_hull_meV_per_atom": 9, "magnetic_order": "antiferromagnetic"}, "notes_on_the_results": {"notes": ["Because of the f moments of Am, none of the figures below is given as a value.", "They are fitted to E = −Σ J e·e over pairs of unit vectors, so a positive J favours parallel spins. There are 7 couplings, out to 9.3 Å, which take in those of longer bonds. Of the couplings, 1 is too small to tell from none, and taken as none. The fit misses the energies by 0.03 meV per spin, where those energies span 7.8 meV per spin. The spins are Am 7.0 μB, by the orders' net moments. Spin–orbit coupling is left out, and the functional describes the f moments of Am badly, so what follows may be far from the truth.", "The chief couplings in meV, each with the first atom's number of such neighbours and how their spins lie: Am–Am +2.32 (3 at 4.86 Å, parallel), −0.81 (6 at 4.94 Å, opposed), +0.62 (2 at 8.03 Å, opposed), −0.08 (6 at 8.03 Å, opposed), −0.06 (3 at 8.26 Å, parallel), −0.02 (6 at 9.28 Å, parallel).", "All of one atom's couplings add up to: Am +10.7 meV. In such a sum each counts as positive where it favours this order. In the model, parallel spins lie 4.1 meV per spin above this order, with the structure held.", "In the model this order is stable against every small turn, so no spiral, canting or other order lies lower.", "In a classical Monte Carlo (UppASD) it orders at 25 K, against 41 K in mean field. The Curie–Weiss temperature is +9.8 K for these classical spins.", "Magnons, by UppASD's linear spin-wave theory without anisotropy: their band is 3.8 meV wide, and long waves travel at 0.61 km/s."]}, "run_times": {"this_property": ["r²SCAN single point, 12 runs (spin-polarised): from 21 s (23 atoms, 4×4×4 k-mesh) to 3.6 min (46 atoms, 32 k-points) on 16 vCPUs, summing to 17 min.", "r²SCAN single point (23 atoms, 4×4×4 k-mesh, spin-polarised): 39 s on 4 vCPUs (AMD EPYC).", "UppASD, classical Heisenberg Monte Carlo temperature scan with the model's ground state and spin waves (8 spins and 104 couplings per cell, supercells of some thousands of spins): 17 s on 16 vCPUs (AMD EPYC).", "Together these used 4.6 vCPU-hours."]}}